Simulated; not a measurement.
{"formula": "Rb3VF6", "space_group": "C2/m", "property": "phonon spectrum", "method": {"name": "harmonic phonons by finite displacements in r²SCAN+U", "program": "Our DFT code for the forces and phonopy 4.13 for the interpolation, with our own scripts for the force constants and sums", "known_error": "In our tests of r²SCAN, 11 of 136 crystals with a measured structure had an imaginary mode, and in 7 crystals whose lowest mode was at 20i to 73i cm⁻¹, VASP's lay within 9 cm⁻¹ of it."}, "notes": ["The force constants are from frozen waves at 6 distinct wavevectors, on a superlattice that is at least 12 Å across.", "The LO–TO splitting is from Born charges and ε∞ found by perturbation theory in our DFT code with PBEsol+U, on the crystal as relaxed in PBEsol+U, with a U of 2.4 eV on V, so the longitudinal modes and the highest frequency are less sure than the rest.", "The optical frequencies at Γ are without the shift of the longitudinal modes.", "The zone's boundary is listed only where a wave doubles the cell.", "The dispersion's lines are in the reciprocal axes of the conventional cell, and run from Γ up to the wave that doubles the primitive cell. A point with * is interpolated, which is least sure for the lowest branches, and can make a real mode imaginary. At ζ = 0 the longitudinal modes have their shift for that direction.", "A negative frequency is an imaginary one.", "Wavevectors q are in the reciprocal axes of the conventional cell.", "The remaining notes are on the crystal's structure and ground state.", "In our tests on five chlorides and bromides, the gap in r²SCAN with a U was up to 1.5 eV too narrow. We have tested no fluoride, whose gap may be several eV too narrow.", "r²SCAN+U can choose the wrong magnetic order, or give one to a crystal that really has none.", "With a U, an order of the d orbitals can distort a crystal far more than it really does."], "caution": "Some of these results are doubtful; see the notes after them.", "structure": {"cell": {"a": 10.83, "b": 6.266, "c": 6.544, "beta": 123.47}, "sites": [["Rb", "2a", 0, 0, 0], ["Rb", "4i", 0.2405, 0, 0.732], ["V", "2d", 0, 0.5, 0.5], ["F", "4i", 0.2973, 0, 0.2128], ["F", "8j", 0.0514, 0.2805, 0.3477]], "relaxed_in": "r²SCAN+U (U = 1 eV on V)", "starting_structure": "a calculated one from the Materials Cloud three-dimensional crystals database, as copied in the data set Massive Atomic Diversity"}, "values": {"has_imaginary_modes": true, "most_imaginary_frequency_cm-1": -30, "most_imaginary_at": "q = (0, 0, 1/2)", "highest_frequency_cm-1": 557, "optical_frequencies_at_gamma_cm-1": [37, 60, 74, 76, 83, 89, 97, 98, 110, 113, 113, 139, 171, 180, 181, 230, 230, 246, 273, 274, 278, 328, 347, 477, 485, 490, 521], "highest_longitudinal_frequency_at_gamma_cm-1": 557, "frequencies_at_zone_boundary_cm-1": {"q = (0, 0, 1/2)": [-30, -18, 47, 47, 57, 63, 71, 96, 96, 97, 103, 107, 118, 132, 134, 177, 179, 183, 225, 227, 259, 275, 276, 289, 325, 349, 489, 491, 520, 543], "q = (1/2, 1/2, 0)": [-24, 27, 52, 55, 57, 73, 76, 90, 98, 101, 114, 116, 121, 121, 128, 173, 180, 190, 222, 236, 252, 271, 277, 283, 331, 342, 482, 487, 519, 553], "q = (1, 0, 0)": [-21, 38, 44, 50, 52, 60, 68, 72, 74, 93, 103, 118, 125, 125, 142, 177, 177, 190, 220, 228, 261, 276, 278, 288, 318, 394, 485, 494, 514, 520], "q = (1, 0, 1/2)": [12, 24, 29, 56, 63, 65, 71, 90, 93, 102, 112, 114, 117, 126, 131, 169, 182, 189, 226, 240, 250, 272, 276, 291, 316, 350, 478, 495, 520, 548], "q = (1/2, 1/2, 1/2)": [42, 47, 50, 51, 56, 62, 66, 68, 74, 82, 107, 121, 121, 132, 136, 174, 178, 190, 221, 233, 251, 276, 278, 291, 344, 389, 483, 487, 512, 519]}, "dispersion_cm-1": {"(ζ, 0, 0)": {"ζ = 0": [0, 0, 0, 37, 60, 74, 76, 89, 89, 98, 98, 110, 113, 133, 154, 171, 181, 188, 230, 230, 246, 274, 274, 280, 328, 347, 483, 490, 521, 550], "ζ = 1/2*": [-7, 29, 38, 52, 58, 65, 67, 77, 86, 91, 102, 116, 127, 129, 144, 174, 179, 185, 226, 231, 252, 275, 277, 284, 323, 360, 488, 493, 520, 537], "ζ = 1": [-21, 38, 44, 50, 52, 60, 68, 72, 74, 93, 103, 118, 125, 125, 142, 177, 177, 190, 220, 228, 261, 276, 278, 288, 318, 394, 485, 494, 514, 520]}, "(0, ζ, 0)": {"ζ = 0": [0, 0, 0, 37, 60, 74, 83, 84, 89, 97, 98, 110, 113, 139, 152, 176, 180, 184, 230, 230, 246, 273, 275, 278, 328, 347, 477, 485, 521, 557], "ζ = 1/2*": [20, 31, 38, 44, 65, 69, 77, 81, 93, 104, 111, 120, 121, 124, 126, 174, 179, 190, 227, 235, 245, 272, 278, 283, 331, 354, 479, 493, 519, 543], "ζ = 1": [-21, 38, 44, 50, 52, 60, 68, 72, 74, 93, 103, 118, 125, 125, 142, 177, 177, 190, 220, 228, 261, 276, 278, 288, 318, 394, 485, 494, 514, 520]}, "(0, 0, ζ)": {"ζ = 0": [0, 0, 0, 37, 60, 74, 76, 83, 89, 98, 101, 110, 113, 114, 171, 171, 181, 186, 230, 230, 246, 274, 277, 280, 328, 347, 484, 490, 521, 548], "ζ = 1/4*": [-20, 28, 41, 50, 59, 61, 73, 83, 87, 91, 98, 111, 112, 127, 161, 174, 180, 183, 228, 229, 253, 274, 277, 285, 326, 348, 486, 490, 521, 546], "ζ = 1/2": [-30, -18, 47, 47, 57, 63, 71, 96, 96, 97, 103, 107, 118, 132, 134, 177, 179, 183, 225, 227, 259, 275, 276, 289, 325, 349, 489, 491, 520, 543]}}, "density_of_states": {"bin_width_cm-1": 40, "percent_of_modes": [7, 17, 16, 9, 10, 6, 9, 5, 5, 1, 0, 0, 9, 4], "percent_imaginary": 1.2}, "mean_frequency_cm-1": null, "zero_point_energy_meV_per_atom": null, "vibrational_entropy_J_per_K_mol_atoms": null, "isochoric_heat_capacity_J_per_K_mol_atoms": null}, "ground_state": {"method": "r²SCAN+U", "program": "our DFT code", "energy_above_hull_meV_per_atom": 0, "magnetic_order": "ferromagnetic", "kind_of_order_is_decided_in_this_method": false}, "notes_on_the_results": {"notes": ["There are imaginary modes at 3 of the 6 wavevectors that were calculated. The lowest calculated mode is 30i cm⁻¹ at q = (0, 0, 1/2). It has 63% of its kinetic energy on F and 37% on Rb. F moves furthest. So the crystal would distort at 0 K, unless zero-point motion prevents it. Heat can make such a structure stable, which harmonic phonons can't show.", "The sums over the modes don't count as values, since they need every mode to be real. With every imaginary mode, which is 1.2% of all, taken as a real one of the same size, the sums over the zone give a mean frequency of 201 cm⁻¹, a zero-point energy of 37.3 meV per atom, and at 298 K an entropy of 35.4 and a heat capacity of 22.4 J/(K·mol of atoms). The lowest gap in the spectrum runs from 191 to 220 cm⁻¹.", "The forces are those of its calculated ferromagnetic order at 0 K.", "Its d or f orbitals are ordered, and how its modes split depends on which of their states the search found.", "The remaining notes are on the crystal's structure and ground state.", "The crystal's relaxation moved far from the starting structure.", "The crystal's relaxation began in space group Fm-3m with 10 atoms in the primitive cell, and didn't keep that symmetry.", "The magnetic order is undecided, since the lowest states are too close to rank with confidence."]}, "run_times": {"this_property": ["Our DFT code, r²SCAN+U single point (10 atoms, 128 k-points, spin-polarised): 25 s on 4 vCPUs (AMD EPYC).", "Our DFT code, r²SCAN+U single point, 84 runs (spin-polarised): from 19 s (10 atoms, 128 k-points) to 61 s (20 atoms, 64 k-points) on 16 vCPUs, summing to 55 min.", "Our DFT code, PBEsol+U single point, 5 runs (10 atoms, spin-polarised): from 5 s (3×3×3 k-mesh, light settings) to 19 s (192 k-points) on 4 vCPUs (AMD EPYC), summing to 47 s.", "Our DFT code, PBEsol+U search for the lowest filling of the orbitals, 2 runs (10 atoms, 16 k-points, spin-polarised, light settings): 4 to 33 s each on 4 vCPUs (AMD EPYC).", "Our DFT code, PBEsol+U relaxation (10 atoms, 48 k-points, spin-polarised, 5 steps): 13 s on 4 vCPUs (AMD EPYC).", "Our DFT code, PBEsol+U single point with band energies (10 atoms, 192 k-points, bands at 107 k-points, spin-polarised): 17 s on 16 vCPUs (AMD EPYC).", "Our DFT code, PBEsol+U single point with band energies (10 atoms, 192 k-points, bands at 10 k-points, spin-polarised): 18 s on 4 vCPUs (AMD EPYC).", "Our DFT code, PBEsol+U DFPT permittivity and Born charges with their ground state (10 atoms, 84 k-points, further k-points of its own for the field's response, spin-polarised): 48 s on 16 vCPUs (AMD EPYC).", "phonopy, phonon spectrum and thermal properties from given force constants (10 atoms): 4 s on 4 vCPUs (AMD EPYC).", "phonopy, phonon density of states from given force constants (10 atoms): 4 s on 4 vCPUs (AMD EPYC).", "phonopy, phonon dispersion from given force constants (10 atoms): 3 s on 4 vCPUs (AMD EPYC).", "Together these used 15 vCPU-hours."]}}